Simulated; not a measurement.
{"property": "capture of carriers at a defect's level", "host": "monoclinic HfO₂", "formula": "HfO2", "space_group": "P2_1/c", "defect": "Mg on a site of Hf next to S on a site of O", "symbol": "Mg_Hf–S_O", "level": "(-1/-2)", "lies_on": "site 2 of O's 2 kinds (3 Hf at a mean 2.08 Å in the crystal)", "series": ["Capture at the levels of Mg_Hf–S_O in monoclinic HfO₂", "Capture at the (-1/-2) level of Mg_Hf in monoclinic HfO₂, alone and with a neighbouring defect", "Capture at the (-1/-2) level of S_O in monoclinic HfO₂, alone and with a neighbouring defect"], "method": "Every value is calculated by DFT, and not measured, in our plane-wave PAW DFT code. Each is under its method's name: the screened hybrid HSE06; DD-r²SCAN, which is r²SCAN with a share of 1/ε∞ = 0.22 of unscreened exact exchange; the middle-range hybrid HISS; or plain r²SCAN, whose gap is too narrow. The cell has 144 sites, on r²SCAN's lattice, with one mean-value k-point and smooth cutoffs centred on 510 eV (HSE06 and HISS) and 540 eV (DD-r²SCAN and r²SCAN). Each charge's start came from a search of many sites, shapes and spins in r²SCAN and HSE06, on an earlier build. HSE06 relaxed those starts. To find two states that a downhill path joins, one charge's structure is then given the other charge and relaxed. Each method relaxed both states at those spins, and followed each along the line through the minima, with closed shells kept unpolarised. Lower electronic states were searched for at both minima's structures, and not at the other points. The points take a looser SCF tolerance than the default, which moved a test's energy by under 0.2 meV. Where the carrier leaves its orbital on the defect, the difference of the two curves is extended as a straight line. Levels have Kumagai and Oba's correction (Phys. Rev. B 89, 195205), and count from that method's own band edges. The ions beyond the cell are added, as a second vibration that a point charge displaces, to the relaxation energies, Huang–Rhys factors, light, barriers and cross-sections. Cross-sections follow Alkauskas, Yan and Van de Walle (Phys. Rev. B 90, 075202), on each method's anharmonic curves. All take HSE06's electron–phonon coupling with the bands within 26 meV of the edge, uncorrected for the cell's charge, and a point charge's Sommerfeld factor at HSE06's harmonic mean mass. That analysis is by our own code. There is no spin–orbit coupling, dispersion term, vibrational entropy or narrowing of the gap by vibrations.", "lab_check": {"result": "This kind missed most of the marks that were set before it was compared with measurements. Only its levels passed. The figures are HSE06's, mostly for Si, Ge and GaN, and no gate oxide or silicon nitride was checked.", "levels": "Passed in HSE06 and DD-r²SCAN, and missed in the other two. 55 of 57 were found, and missed by 0.13 eV on average (10% of the gap), and by up to 0.67. DD-r²SCAN's missed by 0.13, HISS's by 0.18 and r²SCAN's by 0.28. Differences within a host missed by 0.14 eV, which is 90% of their mean size, though those over 0.2 eV had the right sign in 93% of pairs. The only three in oxides (Ga₂O₃ and ZnO) were all about 0.4 eV too shallow (34 to 71% of their depth). HSE06's gaps of GaN and AlN are 8% too narrow, and the other hybrids' 5 to 16% too wide. Oxides' gaps may be further off.", "relaxation_energies": "Missed. 20 were too large by 0.17 eV on average (53% of the measured mean), as an offset and not a factor, and the other hybrids' were larger still. In GaN about 0.07 eV of that comes from how the measured ones are defined. Changes within a host were good to 28%, and those over 0.1 eV had the right sign in 96% of pairs. Ten phonon energies were 37% too low, largely as they leave out the ions beyond the cell.", "light": "Missed. All 16 energies were too low, by 0.45 eV on average (17%; DD-r²SCAN's missed by 12% and HISS's by 11%) and by up to 1.3 in ZnO, though changes over 0.2 eV within a host all had the right sign. Ten widths in GaN were within 11% on average, but their order was unreliable.", "cross_sections": "Missed badly. 30 of 44 got a value. The 16 that release under three times their relaxation energy were off by a median factor of 10, and by up to 10⁵. The other 14 were off by a median factor of about 6,000, and by up to 10¹⁰ or more, nearly all too low, as were all 7 at attractive centres.", "barriers": "Missed. The cross-sections' own had a value for only 11, which missed by 0.02 eV on average, or as much as their size. Of the 16 classical barriers on the curves, 8 were under 0.1 eV, and the rest were 0.12 to 2.3 eV. So a high barrier or a small cross-section here doesn't show that the real capture is slow."}, "known_error": "A random sample, of 69 levels of 25 defects, was repeated in HSE06 in a cell about twice as large, at one k-point. In gaps over 2 eV the levels moved by 0.3% of the gap on average, the relaxation energies by 1.5% of their mean and the barriers by 5% of theirs. In narrower gaps those were 1.3%, 7% and 27%, the last mostly in a few cases. Cross-sections typically moved under twofold, but at worst by over 10⁵ (in Ge). By the later, fuller set of those repeats, about one in nine distances between the minima, and one in seven Huang–Rhys factors, moved by 10% or more. Searching 26 crossings in all coordinates changed their barriers by about 20% of their mean, and lowered 5 by over 0.1 eV. In a small cell, VASP's HSE06 repeated 172 sums of the two relaxation energies to 0.3% of their mean in the wider gaps, and to 0.5% in the narrower. In one more it ended in another electronic state, and was 55% higher. A barrier that rests on an extended curve is rough. Searching 61 defects again, with three times the random moves, found a lower state at 7 of their 183 stable charges (4%).", "definitions": "Q is the mass-weighted distance along the straight line from the higher charge's minimum (x = 0) to the lower's (x = 1). A charge's relaxation energy is its energy at the other's structure above its own minimum. Its phonon energy is from the cell's curvature along Q about that minimum, and its Huang–Rhys factor counts the phonons in its relaxation. A barrier on the curves is the least classical energy at which the two states meet, with the carrier at its band's edge. Tunnelling or a crossing off the line can make a real activation energy far lower, and a repulsive centre's field adds to it. Marcus's is (released − λ)²/4λ, for the mean relaxation energy λ, where the two are within twofold. A capture is inverted if it releases more than the final charge's relaxation energy. Light's energies are vertical ones, between the level and that band's edge. They're given where they lie in the gap and both charges keep the carrier on the defect, and don't show that it glows. A width is at half height, for a Gaussian. It takes one vibration along the line for all those in the cell, and so is narrower than they would give wherever soft and stiff ones both take part. A cross-section is for direct capture by many phonons alone, into one final structure, and is the coefficient over √(3kT/m), with the density-of-states mass. It leaves out capture through excited or hydrogen-like states, other vibrations, Auger capture and light, so a real one can be far larger. The carrier is taken to be in its band, though many oxides trap holes by themselves. A host's atom between the sites, with an empty site beside it, has sometimes just swung aside by about 1 Å, with its bonds whole. A small v is a vacancy.", "notes_with_values_in_HSE06_unless_they_name_another_method": ["In this host HSE06 traps a hole with no defect, about 0.11 eV from its band's edge. So a defect binds one only by as much as its level is deeper than that.", "Some of these results are doubtful; see the notes after them."], "band_gap_eV": {"HSE06": 5.72, "DD-r²SCAN": 6.58, "HISS": 6.58, "r²SCAN": 4.59}, "level_above_valence_band_eV": {"HSE06": 2.09, "DD-r²SCAN": 2.51, "HISS": 2.6, "r²SCAN": 1.39}, "distance_between_the_minima_u½Å": {"HSE06": 3.17, "DD-r²SCAN": 3.2, "HISS": 3.16, "r²SCAN": 2.97}, "longest_move_of_an_atom_Å": {"HSE06": 0.31, "DD-r²SCAN": 0.31, "HISS": 0.32, "r²SCAN": 0.27}, "part_of_each_relaxation_energy_from_ions_beyond_the_cell_eV": 0.28, "states": [{"charge": -1, "net_spin_μB": 1, "structure_in_HSE06": "One Mg lies 0.52 Å from a 7-fold site of Hf, with 4 O at 1.95 to 2.21 Å and 1 S at 2.36 Å. One S lies 0.80 Å from a 3-fold site of O, with 5 O at 2.31 to 2.90 Å, 1 Mg at 2.36 Å and 3 Hf at 2.47 to 2.88 Å. Those two atoms are 2.36 Å apart.", "relaxation_energy_eV": {"HSE06": 1.03, "DD-r²SCAN": 1.04, "HISS": 1.07, "r²SCAN": 0.86}, "phonon_energy_meV": {"HSE06": 30, "DD-r²SCAN": 31, "HISS": 32, "r²SCAN": 28}, "Huang_Rhys_factor": {"HSE06": 28.0, "DD-r²SCAN": 28.0, "HISS": 28.0, "r²SCAN": 24.0}}, {"charge": -2, "net_spin_μB": 0, "structure_in_HSE06": "One Mg lies 0.50 Å from a 7-fold site of Hf, with 5 O at 1.96 to 2.40 Å and 1 S at 2.32 Å. One S lies 0.56 Å from a 3-fold site of O, with 1 Mg at 2.32 Å, 3 Hf at 2.40 to 3.10 Å and 8 O at 2.73 to 3.05 Å. Those two atoms are 2.32 Å apart. Only an atom's twelve nearest neighbours are counted, and others may be as near as the last.", "relaxation_energy_eV": {"HSE06": 1.54, "DD-r²SCAN": 1.61, "HISS": 1.69, "r²SCAN": 1.33}, "phonon_energy_meV": {"HSE06": 31, "DD-r²SCAN": 32, "HISS": 33, "r²SCAN": 31}, "Huang_Rhys_factor": {"HSE06": 44.0, "DD-r²SCAN": 45.0, "HISS": 46.0, "r²SCAN": 37.0}}], "electron_capture": {"reaction": "Mg_Hf–S_O(-1) + e⁻ → Mg_Hf–S_O(-2)", "centre": "repulsive", "energy_released_eV": {"HSE06": 3.63, "DD-r²SCAN": 4.07, "HISS": 3.98, "r²SCAN": 3.2}, "barrier_rests_on_an_extended_curve_in": "DD-r²SCAN", "Marcus's_barrier_eV": {"HSE06": 1.07, "DD-r²SCAN": 1.42, "HISS": 1.22, "r²SCAN": 1.01}, "emitted_light_eV": {"HSE06": 2.09, "DD-r²SCAN": 2.46, "HISS": 2.29, "r²SCAN": 1.87}, "its_width_at_0_K_eV": {"HSE06": 0.63, "DD-r²SCAN": 0.64, "HISS": 0.67, "r²SCAN": 0.59}, "absorbed_light_that_frees_the_carrier_eV": {"HSE06": 4.66, "DD-r²SCAN": 5.11, "HISS": 5.05, "r²SCAN": 4.06}, "doubts_on_the_cross_section": "With the coupling at Mg_Hf–S_O(-1) instead, HSE06 gives under 1e-24 cm².", "direct_multiphonon_cross_section_at_300_K_cm²": {"HSE06": 1.2e-23, "DD-r²SCAN": "under 1e-24", "HISS": 3.1e-24, "r²SCAN": 9.2e-23}, "in_HSE06": {"coupling_eV_per_u½Å": 0.016, "coupling_taken_at": "Mg_Hf–S_O(-2)", "Sommerfeld_factor_at_300_K": 0.009, "coefficient_at_300_K_cm³_per_s": 1.1e-16, "cross_section_cm²": {"150 K": "under 1e-24", "450 K": 5.1e-22}, "its_activation_energy_near_300_K_eV": 0.23}}, "hole_capture": {"reaction": "Mg_Hf–S_O(-2) + h⁺ → Mg_Hf–S_O(-1)", "centre": "attractive", "energy_released_eV": {"HSE06": 2.09, "DD-r²SCAN": 2.51, "HISS": 2.6, "r²SCAN": 1.39}, "barrier_rests_on_an_extended_curve_in": "r²SCAN", "Marcus's_barrier_eV": {"HSE06": 0.13, "DD-r²SCAN": 0.27, "HISS": 0.27, "r²SCAN": 0.02}, "emitted_light_eV": {"HSE06": 1.06, "DD-r²SCAN": 1.47, "HISS": 1.53, "r²SCAN": 0.53}, "its_width_at_0_K_eV": {"HSE06": 0.42, "DD-r²SCAN": 0.41, "HISS": 0.41, "r²SCAN": 0.41}, "absorbed_light_that_frees_the_carrier_eV": {"HSE06": 3.63, "DD-r²SCAN": 4.12, "HISS": 4.29, "r²SCAN": 2.72}, "doubts_on_the_cross_section": "With the coupling at Mg_Hf–S_O(-2) instead, HSE06 gives 1.4e-19 cm². An attractive centre often captures much faster through its hydrogen-like states.", "direct_multiphonon_cross_section_at_300_K_cm²": {"HSE06": 2.2e-18, "DD-r²SCAN": 1.2e-21, "HISS": 5.2e-22, "r²SCAN": 3.3e-15}, "its_range_among_the_hybrids_in_decades": 3.6, "in_HSE06": {"coupling_eV_per_u½Å": 0.0069, "coupling_taken_at": "Mg_Hf–S_O(-1)", "Sommerfeld_factor_at_300_K": 30.0, "coefficient_at_300_K_cm³_per_s": 1.5e-11, "cross_section_cm²": {"150 K": 1.8e-18, "450 K": 4.6e-18}, "its_activation_energy_near_300_K_eV": 0.03}}, "agreement_between_methods": {"the_level_lies": {"in the gap's lower half": "HSE06, DD-r²SCAN, HISS and r²SCAN"}, "the_lower_barrier_on_the_curves_is": {"neither, within 0.05 eV or both too high": "HSE06", "the electron's": "DD-r²SCAN and HISS", "the hole's": "r²SCAN"}, "the_electron's_capture_is": {"inverted": "HSE06, DD-r²SCAN, HISS and r²SCAN"}, "the_hole's_capture_is": {"inverted": "HSE06, DD-r²SCAN, HISS and r²SCAN"}, "range_of_λ_among_the_hybrids_as_percent_of_its_mean": 7}, "atoms_in_HSE06": {"orbital_that_takes_the_carrier": "By Löwdin's projections at x = 0.5 and one k-point, which can make like atoms differ, it has 48% on S1 (mostly p), 23% on O4 (mostly p) and 6% on Hf2 (mostly d), and 1% on the half of the atoms that is furthest from the defect.", "bonds_and_near_distances_that_change_most_Å_from_-1_to_-2": ["S1–O4 2.31 → 2.81", "Hf2–S1 2.750 → 2.497", "Hf3–S1 2.878 → 3.102", "O5–Mg1 2.547 → 2.403", "Hf4–S1 3.491 → 3.582", "Hf4–O7 2.169 → 2.254", "Hf3–O4 2.055 → 1.986"], "columns": "atom | place at x = 0, in Å from the defect's middle | move to x = 1, in Å | moments at x = 0 and 1, in μB | Bader charges likewise", "nearest_atoms": ["Mg1 | -0.42 1.10 0.08 | -0.02 -0.06 0.09 | 0.01 0.00 | 1.75 1.74", "S1 | 0.42 -1.10 -0.08 | 0.03 0.06 -0.26 | 0.43 0.00 | -0.88 -1.26", "O1 | 1.39 1.77 0.26 | -0.03 0.01 0.04 | 0.00 0.00 | -1.41 -1.40", "O2 | -1.58 2.25 1.17 | -0.01 0.02 0.01 | 0.00 0.00 | -1.45 -1.45", "O3 | -1.11 2.11 -1.50 | 0.00 -0.02 0.01 | 0.00 0.00 | -1.46 -1.45", "O4 | 0.30 0.07 1.91 | -0.09 0.13 0.26 | 0.32 0.00 | -1.21 -1.37", "Hf1 | 2.66 -2.07 -0.47 | -0.04 0.01 -0.02 | 0.02 0.00 | 2.68 2.66", "O5 | -2.15 -0.54 1.00 | 0.04 0.04 -0.03 | 0.00 0.00 | -1.41 -1.42", "Hf2 | -0.04 -1.58 -2.75 | 0.03 0.01 0.02 | 0.07 0.00 | 2.71 2.69", "Hf3 | -0.85 -1.54 2.46 | 0.04 0.06 0.00 | 0.00 0.00 | 2.76 2.75", "O6 | -1.04 -3.15 -1.51 | -0.04 -0.05 -0.03 | 0.03 0.00 | -1.41 -1.41", "Hf4 | 2.08 1.08 2.08 | -0.08 -0.02 0.03 | 0.01 0.00 | 2.76 2.75", "O7 | 3.70 2.16 1.13 | 0.00 0.00 -0.01 | 0.00 0.00 | -1.41 -1.42", "O8 | -0.10 -0.90 4.39 | -0.06 -0.10 0.10 | 0.01 0.00 | -1.36 -1.36"]}, "curves_in_HSE06": {"columns": "x | Q in u½Å | the cell's energy in eV above its own minimum, of Mg_Hf–S_O(-1) | of Mg_Hf–S_O(-2). Brackets mark a point that the curve leaves out, as one charge's electrons are changing their state there or before it, and a dash one that wasn't obtained.", "points": ["-1.39 | -4.40 | 2.571 | (6.721)", "-1.03 | -3.27 | 1.404 | (5.339)", "-0.70 | -2.22 | 0.621 | 3.804", "-0.38 | -1.20 | 0.169 | 2.458", "0.00 | 0.00 | 0.000 | 1.254", "0.25 | 0.79 | 0.064 | 0.690", "0.50 | 1.58 | 0.236 | 0.300", "0.75 | 2.38 | 0.481 | 0.074", "1.00 | 3.17 | 0.745 | 0.000", "1.34 | 4.25 | 1.184 | 0.136", "1.72 | 5.45 | 1.923 | 0.602", "2.10 | 6.64 | (2.953) | 1.411", "2.48 | 7.84 | – | 2.621"]}, "host_crystal": {"primitive_cell_Å": ["5.1136 0.0000 -0.0068", "0.0000 5.1816 0.0000", "-0.8647 0.0000 5.2237"], "supercell_matrix": [[-1, 2, -1], [1, 2, 1], [2, -1, -1]], "nearest_image_Å": 12.4, "means_over_directions_in_r²SCAN": {"optical_permittivity": 4.55, "static_permittivity": 17.6, "mean_longitudinal_optical_phonon_meV": 83}, "masses_of_one_band_and_valley_in_HSE06": {"electron": {"density_of_states": 1.6, "harmonic_mean": 1.3}, "hole": {"density_of_states": 3.1, "harmonic_mean": 2.7}}}, "notes_on_the_results": {"notes_with_values_in_HSE06_unless_they_name_another_method": ["Mg_Hf–S_O(-1) is never the lowest charge (a negative U), by at least 0.52 eV: 0 and -2 are equal at 2.61 eV from the valence band's edge."]}, "run_times": ["HSE06 relaxation and search for lower electronic states in our DFT code, 3 runs (144 atoms): 31 to 33 s each on one H100.", "HSE06 in our DFT code: both charges' relaxations, the points of both curves, and the searches for lower electronic states (144 atoms): 255 s on one H100.", "HSE06 relaxation of the perfect supercell, and band edges in the primitive cell, in our DFT code (144 atoms): 19 s on one H200.", "HSE06 electron–phonon couplings with the band edges in our DFT code (144 atoms): 156 s on one H100.", "DD-r²SCAN in our DFT code: both charges' relaxations, the points of both curves, and the searches for lower electronic states (144 atoms): 403 s on one H100.", "DD-r²SCAN relaxation of the perfect supercell, and band edges in the primitive cell, in our DFT code (144 atoms): 17 s on one H200.", "HISS in our DFT code: both charges' relaxations, the points of both curves, and the searches for lower electronic states (144 atoms): 362 s on one H100.", "HISS relaxation of the perfect supercell, and band edges in the primitive cell, in our DFT code (144 atoms): 49 s on one H200.", "r²SCAN in our DFT code: both charges' relaxations, the points of both curves, and the searches for lower electronic states (144 atoms): 1,234 s on 32 vCPUs (AMD EPYC 9755).", "r²SCAN relaxation of the perfect supercell, and band edges in the primitive cell, in our DFT code (144 atoms): 20 s on 32 vCPUs (AMD EPYC)."]}